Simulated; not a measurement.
{"formula": "TiNiIrGa", "space_group": "F-43m", "property": "effective masses", "method": {"name": "r²SCAN without spin–orbit coupling or phonons, as the bare bands' conductivity masses, averaged over each edge's carriers at 300 K", "program": "The DFT code and BoltzTraP2 26.3.1", "known_error": "We have no test on magnets, whose masses depend strongly on the functional."}, "notes": ["The distance to the next band is the least at one k-point, among the states within 0.1 eV of the edge.", "The masses are averaged over magnetic domains.", "Spin–orbit coupling on its heavy atoms can change the masses markedly.", "The moments are held in their order, which a real crystal may have lost at 300 K. Another order, even of nearly the same energy, can halve or double a heavy mass.", "The remaining notes are on the crystal's structure and ground state.", "The ground state's two gaps alone don't show whether spin–orbit coupling has inverted the bands.", "r²SCAN can choose the wrong magnetic order, or give one to a crystal that really has none."], "caution": "Some of these results are doubtful; see the notes after them.", "values": {"electron_mass_mₑ": 1.2, "electron_density_of_states_mass_mₑ": 4.0, "effective_density_of_conduction_states_at_300_K_per_cm3": 2e+20, "distance_to_the_next_conduction_band_of_its_spin_eV": 0.17, "hole_mass_mₑ": 0.52, "hole_density_of_states_mass_mₑ": 2.3, "effective_density_of_valence_states_at_300_K_per_cm3": 8.8e+19, "distance_to_the_next_valence_band_of_its_spin_eV": 0.0}, "structure": {"cell": {"a": 6.008}, "sites": [["Ti", "4a", 0, 0, 0], ["Ni", "4c", 0.25, 0.25, 0.25], ["Ir", "4d", 0.75, 0.75, 0.75], ["Ga", "4b", 0.5, 0.5, 0.5]], "relaxed_in": "r²SCAN", "starting_structure": "a calculated one from the Open Quantum Materials Database"}, "ground_state": {"method": "r²SCAN", "program": "dft", "energy_above_hull_meV_per_atom": 15, "magnetic_order": "antiferromagnetic"}, "notes_on_the_results": {"notes": ["The gap of these bands, 0.13 eV, is well under HSE06's, 1.06, but HSE06 can overstate the gaps of such compounds, so either may be the nearer.", "The real crystal may be a metal, without these band edges.", "The magnetic cell is twice as large as the crystal's primitive cell. That folds the bands, so the next band can be the same one, brought from another wavevector.", "The remaining notes are on the crystal's structure and ground state.", "Calculated moments can open a gap as narrow as this crystal's in one that is really a metal, as r²SCAN's do in TaSe₂, though a real gap may also be wider."]}, "run_times": {"this_property": ["r²SCAN single point with band energies, 2 runs (8 atoms, 392 k-points, spin-polarised): 20 s (bands at 2 k-points) and 29 s (bands at 58 k-points) on 4 vCPUs (AMD EPYC).", "r²SCAN single point with band energies, 5 runs (8 atoms, 392 k-points, spin-polarised): from 21 s (bands at 284 k-points) to 27 s (bands at 320 k-points) on 16 vCPUs (AMD EPYC), summing to 2.0 min.", "BoltzTraP2, band interpolation and Boltzmann transport (8 atoms, 10 bands, 811 irreducible k-points): 36 s on 4 vCPUs (AMD EPYC).", "Together these used 38 vCPU-minutes."]}}